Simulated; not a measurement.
{"subject": "a clean grain boundary", "material": "Hf (hcp)", "boundary": "(10-12)[1-210] symmetric tilt boundary", "method": "Plane-wave PAW DFT in our DFT code, at 0 K, without vibrations or spin–orbit coupling. The cell is a periodic bicrystal of 32 atoms, with two equivalent boundaries about 15 Å apart. r²SCAN relaxed its atoms (to 0.01 eV/Å, from a shaken start in place of the program's test for saddles) and its third vector, with the other two held at r²SCAN's bulk lattice. The boundary's energy is the bicrystal's excess over the perfect crystal, on the same k-points in the plane. The work of separation is the energy to part one boundary into two faces in the same repeat, so it has no plastic work and no larger reconstruction. The faces are as the cut leaves them, and may keep part of the boundary. r²SCAN relaxed the faces on a coarser mesh, and their energy is on the bicrystal's. The values in PBEsol and RPBE are single points on r²SCAN's structures, scaled evenly to each method's own bulk volume. The bicrystal's mesh has 140 k-points, a Gaussian smearing of 0.15 eV is extrapolated to none, and the smooth cutoff's middle is 450 eV in r²SCAN, 450 eV in PBEsol and 450 eV in RPBE. The search for lower electronic states was on for these energies.", "search": "Potentials only proposed the structures. 6,476 trials, many with annealing, varied the grains' slide and the boundary's number of atoms, in repeats of up to 4 coincidence cells. Most ran on the learned potential NEP89, and the learned potential PET-MAD ranked the best. The first two searches, which were independent, ended on the same energy. r²SCAN relaxed 3 candidates, and this is the lowest that ended soundly, or the simplest within 0.003 J/m² plus 0.7% of it. The cut is the weakest that the potential found among 11 flat and wavy ones, with the two weakest compared in r²SCAN.", "lab_check": "This sort missed its lab check, of clean boundaries in metals. The median of three of our higher-energy boundaries stood for a polycrystal. The energies were measured hot, and ours are at 0 K. Works of separation are unchecked.", "our_tests": "These are of samples from all our crystals. Of 62 boundaries searched again, about three times as long and from other seeds, 4 fell by 3 to 5% in energy and no other by over 1%. In 30, grains 1.7 times as thick changed the energy by 1.3% on average (at most 6.5%), and the excess volume by 0.03 Å (10% of its mean). Relaxing 13 again, with no symmetry and the program's own tolerances and test for saddles, left 12 within 0.5%, while one grain of the other transformed. On six, VASP's r²SCAN was within 3% of our DFT code's in the work of separation, and in the energy within 4%, or 0.003 J/m² for a twin of 0.02.", "geometry": {"relation": "The upper grain is the lower one turned by 180° about the boundary's normal.", "disorientation_deg": 85, "lower_grain's_directions": {"x": "[1-210]", "y": "[10-1-1]"}, "r²SCAN_lattice_constants_A": [3.198, 3.198, 5.047], "in_series": ["symmetric tilt about [1-210], at 85° (the tilt angle, which is 0° on (0001))", "twins by 180° about the boundary's normal"]}, "boundary_energy_J_m2": {"r²SCAN": 0.455, "PBEsol": 0.409, "RPBE": 0.402}, "work_of_separation_J_m2": {"r²SCAN": 3.71, "PBEsol": 3.78, "RPBE": 3.19}, "agreement": "The methods agree on the sign of the boundary's energy, and span 12% of r²SCAN's value. The methods agree on the sign of the work of separation, and span 16% of r²SCAN's value.", "r²SCAN_form": {"about": "A bond joins atoms within 3.84 Å. An atom is disturbed if its nearest shells, of twelve or more atoms, lie, as a root mean square, over a tenth of the shortest bond from their places in either grain. A hole's radius is the distance from its middle to the nearest nucleus. Counts are for one boundary.", "excess_volume_A3_per_A2": -0.02, "repeat_in_coincidence_cells": 1, "repeat's_area_A2": 24.0, "the_boundary's_plane_is": "a mirror", "disturbed_atoms_per_nm2": 8.3, "net_bonds_missing_per_nm2": 0.0, "bonds_cut_in_separation_per_nm2": 41.7, "shortest_distances_A": {"bicrystal": {"Hf–Hf": 3.0}, "bulk": {"Hf–Hf": 3.13}}, "roomiest_hole's_radius_A": {"bicrystal": 2.23, "bulk": 2.24}}, "r²SCAN_sites": {"about": "The 6 most disturbed of the boundary's unlike sites, and then the bulk's.", "columns": ["element", "height_over_the_boundary_A", "in_each_repeat", "bonds", "shortest_bond_A", "mean_bond_A", "voronoi_volume_A3"], "rows": [["Hf", 0.0, 1, 11, 3.0, 3.07, 21.1], ["Hf", 0.0, 1, 13, 3.08, 3.26, 23.7], ["Hf", 1.54, 2, 12, 3.07, 3.16, 22.2], ["Hf", 2.22, 2, 12, 3.0, 3.17, 22.3], ["Hf", 3.45, 2, 12, 3.07, 3.16, 22.1], ["Hf", 3.98, 2, 12, 3.1, 3.17, 22.6], ["Hf", "bulk", null, 12, 3.13, 3.16, 22.4]]}, "r²SCAN_structure": {"about": "The relaxed bicrystal, in Cartesian Å. One boundary lies at z = 14.90, and the other at about 0.", "cell": [[3.198, 0.0, 0.0], [0.0, 7.494, 0.0], [0.0, 0.0, 29.796]], "atoms": ["Hf 1.60 5.40 0.00", "Hf 1.60 0.99 0.00", "Hf 0.00 3.11 1.54", "Hf 0.00 7.25 2.22", "Hf 1.60 4.94 3.45", "Hf 1.60 1.88 3.98", "Hf 0.00 7.02 5.27", "Hf 0.00 3.89 5.90", "Hf 1.60 1.53 7.15", "Hf 1.60 5.96 7.75", "Hf 0.00 3.60 9.00", "Hf 0.00 0.48 9.62", "Hf 1.60 5.61 10.92", "Hf 1.60 2.55 11.45", "Hf 0.00 0.24 12.68", "Hf 0.00 4.38 13.35", "Hf 1.60 2.10 14.90", "Hf 1.60 6.51 14.90", "Hf 0.00 4.38 16.44", "Hf 0.00 0.24 17.11", "Hf 1.60 2.55 18.35", "Hf 1.60 5.61 18.88", "Hf 0.00 0.48 20.17", "Hf 0.00 3.60 20.80", "Hf 1.60 5.96 22.05", "Hf 1.60 1.53 22.64", "Hf 0.00 3.89 23.89", "Hf 0.00 7.02 24.52", "Hf 1.60 1.88 25.81", "Hf 1.60 4.94 26.34", "Hf 0.00 7.25 27.58", "Hf 0.00 3.11 28.25"]}, "notes_on_the_results": {"doubts": ["In r²SCAN and RPBE the cleaved cell is spin-polarised."]}, "run_times": ["search for the boundary's low forms, on the learned potential NEP89 (in LAMMPS) and the learned potential PET-MAD, 2 runs: 704 to 753 s each on 16 vCPUs (AMD EPYC).", "r²SCAN relaxation of the bulk, in our DFT code (2 atoms): 24 s on 16 vCPUs (AMD EPYC).", "r²SCAN relaxation of one form of the boundary, with single points of it and of the perfect crystal, in our DFT code, 3 runs (32 atoms): 200 to 221 s each on 8 vCPUs (AMD EPYC).", "r²SCAN single points of the bicrystal and the perfect crystal, in our DFT code (32 atoms): 224 s on 16 vCPUs (AMD EPYC).", "search for the weakest cut, on the learned potential PET-MAD (32 atoms): 23 s on 16 vCPUs (AMD EPYC).", "r²SCAN relaxation and single point of the cleaved cell, in our DFT code, 2 runs (32 atoms): 1,083 to 1,358 s each on 16 vCPUs (AMD EPYC).", "PBEsol relaxation of the bulk, in our DFT code (2 atoms): 19 s on 16 vCPUs (AMD EPYC).", "PBEsol single points of the bicrystal and the perfect crystal, in our DFT code (32 atoms): 190 s on 8 vCPUs (AMD EPYC).", "PBEsol single point of the cleaved cell, in our DFT code (32 atoms): 260 s on 16 vCPUs (AMD EPYC).", "RPBE relaxation of the bulk, in our DFT code (2 atoms): 31 s on 16 vCPUs (Intel Xeon).", "RPBE single points of the bicrystal and the perfect crystal, in our DFT code (16 atoms): 381 s on 8 vCPUs (AMD EPYC).", "RPBE single point of the cleaved cell, in our DFT code (32 atoms): 677 s on 16 vCPUs (AMD EPYC)."]}